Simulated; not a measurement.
{"formula": "NaGeNbO5", "space_group": "P2_1/c", "property": "Bader charges", "method": {"name": "r²SCAN, with Bader's analysis of the density", "program": "our DFT code", "known_error": "In our tests on over 100 crystals, our DFT code's and VASP's mean charges of an element differed by 0.01 e in the median, and by about 0.3 e at most, in perchlorates, where our DFT code's match a calculation with all the electrons."}, "notes": ["Sites are numbered by element in the order of the structure's list, and are given only where an element's atoms differ by 0.05 e or more.", "A Bader charge is not an oxidation state: in a salt it's usually smaller, and in an alloy it also counts how the atoms share the space.", "Our own script averages the atoms' charges, and gives any maximum of the density on a bond between two like atoms of a non-metal or metalloid to those atoms.", "The remaining notes are on the crystal's structure and ground state.", "In a wide-gap oxide of Ti, V, Nb, Ta, Mo or W, the gap in r²SCAN is typically 0 to 15% below the measured edge of absorption, by our tests."], "values": {"mean_charges_e": {"Na": 0.9, "Ge": 2.5, "Nb": 2.92, "O": -1.26}, "charges_of_unlike_sites_e": {"O1": -1.29, "O2": -1.3, "O3": -1.16, "O4": -1.28, "O5": -1.29}, "mean_basin_volumes_Å3": {"Na": 8.8, "Ge": 7.8, "Nb": 9.0, "O": 15.5}}, "structure": {"cell": {"a": 6.793, "b": 8.91, "c": 7.529, "beta": 115.27}, "sites": [["Na", "4e", 0.2406, 0.0813, 0.2056], ["Ge", "4e", 0.2458, 0.0634, 0.7478], ["Nb", "4e", 0.2596, 0.7389, 0.9797], ["O", "4e", 0.0459, 0.1805, 0.5816], ["O", "4e", 0.1517, 0.5494, 0.3862], ["O", "4e", 0.2533, 0.6784, 0.7475], ["O", "4e", 0.3619, 0.5467, 0.125], ["O", "4e", 0.4367, 0.189, 0.9094]], "relaxed_in": "r²SCAN", "starting_structure": "a measured one from the Crystallography Open Database"}, "ground_state": {"method": "r²SCAN", "program": "our DFT code", "energy_above_hull_meV_per_atom": 0, "magnetic_order": "none"}, "run_times": {"this_property": ["Our DFT code, r²SCAN single point with Bader charges (32 atoms, 90 k-points): 22 s on 16 vCPUs (AMD EPYC)."]}}